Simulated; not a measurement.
{"formula": "LiTaO2", "space_group": "P6_3/mmc", "property": "point defect", "of": {"defect": "O vacancy"}, "method": {"name": "r²SCAN supercell at one k-point, searched from several starting structures in PBEsol, corrected for its size, and set against HSE06's band edges", "program": "VASP 6.6.1, with our DFT code for the band edges and the permittivity, and pydefect 0.10.1 for the correction", "known_error": "Seven anion vacancies' levels were 0.6 eV from measured ones on average; formation energies were 0.5 eV off for Schottky and Frenkel pairs, nearly all in halides, and a like calculation of neutral oxygen vacancies was 0.8 eV off."}, "notes": ["Charges from +2 to −2 were calculated, in a supercell of 96 atoms whose images lie 10.0 Å apart. There, at one mean-value k-point, away from Γ, VASP relaxed ten defect structures with PBEsol, and then, with r²SCAN, the best at each charge that the defect held. A relaxation stops, often at its first step in the second functional, once it is predicted to gain under 4 meV more in the first or 8 meV in the second, and that gain is counted. One that runs out of steps may have up to 50 meV left. The size correction (after Kumagai and Oba) uses a static permittivity of 8.7 to 16.7 by axis.", "O₂ is taken as no richer than at 1000 K and 1 bar, and all else is at 0 K.", "The remaining notes are on the crystal's structure and ground state.", "The gap in r²SCAN is typically 20 to 30% too narrow, by our tests.", "With spin–orbit coupling a gap in r²SCAN is usually too narrow, so it needn't be nearer the real one than the gap without."], "caution": "Some of these results are doubtful; see the notes after them.", "values": {"host_band_gap_eV": 2.69, "stable_charges": [0, -1, -2], "transition_levels": [{"charges": "0/-1", "above_valence_band_eV": 1.99, "below_conduction_band_eV": 0.71}, {"charges": "-1/-2", "above_valence_band_eV": 2.46, "below_conduction_band_eV": 0.24}], "formation_energy_with_fermi_level_at_valence_band_top_eV": {"0": 1.3, "-1": 3.28, "-2": 5.74}, "formation_energy_with_fermi_level_in_mid_gap_eV": 1.3, "growth_for_these_energies": {"favours_the_defect": "most", "chemical_potentials_from_elements_at_0_K_eV": {"O": -4.67}, "in_equilibrium_with": ["elemental Ta", "solid Li₃TaO₄ from the Materials Project"]}, "opposite_growth": {"chemical_potentials_from_elements_at_0_K_eV": {"O": -4.39}, "in_equilibrium_with": ["solid LiTaO₃ from the Materials Project"], "adds_to_formation_energy_eV": 0.29}, "unpaired_electrons": {"0": 0, "-1": 1, "-2": 0}, "capture_of_a_carrier": {"charge_before": -1, "captures": "hole", "zero_phonon_line_eV": 1.98, "relaxation_energy_eV": 0.39, "mean_phonon_energy_meV": 64, "huang_rhys_factor": 6.1, "classical_barrier_to_nonradiative_capture_eV": 1.61, "emission_peak_if_radiative_eV": 1.59, "emission_width_at_300_K_eV": 0.41}}, "structure": {"cell": {"a": 2.891, "c": 10.48}, "sites": [["Li", "2a", 0, 0, 0], ["Ta", "2c", "1/3", "2/3", 0.25], ["O", "4f", "1/3", "2/3", 0.6227]], "relaxed_in": "r²SCAN", "starting_structure": "a calculated one from the Alexandria database"}, "ground_state": {"method": "r²SCAN", "program": "our DFT code", "energy_above_hull_meV_per_atom": 0, "magnetic_order": "none"}, "notes_on_the_results": {"notes": ["Aligned by the mean electrostatic potential, HSE06's valence-band top lies 0.30 eV below r²SCAN's, and its conduction-band bottom 0.28 eV above r²SCAN's, whose gap is 2.12 eV with the supercell's settings. These values leave out spin–orbit coupling, which narrows the ground state's gap by 0.22 eV. Unless it is said below, a deep level stays put while those edges move, so its depth changes by that edge's shift.", "At a charge of 0, its 3 nearest Li (at first 2.11 Å away) move about 0.05 Å outwards, and its 3 nearest Ta (at first 2.14 Å away) move by under 0.05 Å on average. At a charge of −1, with one unpaired electron and 59% of the atoms' spin on two Ta, its 3 nearest Li (at first 2.11 Å away) move by under 0.05 Å on average, and its 3 nearest Ta (at first 2.14 Å away) move by under 0.05 Å on average. At a charge of −2, its 3 nearest Li (at first 2.11 Å away) move by under 0.05 Å on average, and its 3 nearest Ta (at first 2.14 Å away) move by under 0.05 Å on average.", "At a charge of −1 the defect can capture a hole from the valence-band top, which frees 1.98 eV. The atoms then move, by 1.4 amu^½ Å in mass-weighted distance, and give 0.39 eV to phonons, so the emission peaks at 1.59 eV. Of that relaxation, 0.11 eV is the correction for the cell's size, mostly for the ions' polarisation beyond it. The motion and its forces are only those within the cell. By the forces that set off that motion, the phonons' mean energy is 64 meV, and so the Huang–Rhys factor is 6.1. That makes the band 0.37 eV wide at half its height in the cold, and 0.41 eV at 300 K. The two states' parabolas cross 1.6 eV up, which is the classical barrier to capture without light. Any error in HSE06's gap passes into these energies. Stiff modes rule the phonons' mean energy, so the Huang–Rhys factor is a lower bound. In our tests in GaN, this method's emission peaks were 0.15 to 0.9 eV too low.", "That near the conduction-band bottom, and at so high a charge, (−1/−2) may not lie in the gap at all, given the error of the correction for the cell's size.", "The level (−1/−2) lies inside r²SCAN's own conduction band, and would leave the gap if it moved with that edge to HSE06's. In such a compound of Ta, HSE06's gap may be too wide as well as too narrow, and the levels' depths err with it. The edges' error also passes into the formation energies of charged states, and of those with a shallow or localised carrier."]}, "run_times": {"this_property": ["Our DFT code, r²SCAN single point (8 atoms, 192 k-points): 3 s on 4 vCPUs (Intel Xeon 6975P-C).", "Our DFT code, HSE06 single point with band energies (8 atoms, 192 k-points, bands at 3 k-points): 24 s on 16 vCPUs (AMD EPYC).", "Our DFT code, r²SCAN single point with band energies (8 atoms, 300 k-points, bands at 4 k-points): 6 s on 4 vCPUs (AMD EPYC).", "Our DFT code, r²SCAN DFPT Γ-point phonons, permittivity and Born charges with their ground state (8 atoms, 243 k-points, further k-points of its own for the field's response): 12 s on 16 vCPUs (AMD EPYC).", "pydefect, finite-size charge corrections, 11 runs: 2 to 3 s each on 4 vCPUs, summing to 23 s.", "Its runs, timed or not, include those on the perfect crystal, and any on an element, but not those behind its hull of competing phases."]}}